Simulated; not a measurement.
{"fragment": "N2H4", "formula": "H4N2", "covered_by": "CH2CHCH2*, 3 in the cell, or 3.0 a nm²", "face": "Rh(111)", "about": "Part of a network of reactions for the thermal atomic layer deposition of Rh on itself. The slab was cut from the crystal at rev-vdW-DF2's lattice (a = 3.811 Å), and is 6.6 Å thick, with its lowest 50% of atoms held. In rev-vdW-DF2's tests of this slab with Cl, CO and an adatom, a finer k-mesh than the energies' moved an energy of adsorption by up to 0.01 eV (0.6%), a wider cell (where the site was the same) by 0.04 eV (2.1%), and more held layers by 0.06 eV (3.0%), where the percentages are of those energies' mean size. The clean slab has no moment in rev-vdW-DF2, but r²SCAN+rVV10 has a magnetic state that is 3 meV an atom lower, which isn't used.", "method": "Plane-wave PAW DFT in our DFT code. rev-vdW-DF2 made the structures and vibrations, from starts that learned potentials proposed, and r²SCAN+rVV10, optB88-vdW and RPBE are single points on those structures. optB88-vdW is close kin to rev-vdW-DF2, so their agreement shows little. RPBE has no dispersion, so it binds large fragments too weakly, to the slab and to each other. A star marks what is adsorbed. Energies are electronic, with no zero-point energy unless they say so. PET-MAD ran with D3 dispersion. The slab is Rh64, with its lowest 32 atoms held, in a cell of 1.01 nm² by 22.5 Å, with a dipole correction. Its k-mesh is 2×2 shifted for structures and 3×3 shifted for energies, which are extrapolated from a Gaussian smearing of 0.2 eV. Each energy had a search for lower electronic states. rev-vdW-DF2's also tested for a magnet, and the other methods have spin only where it found one. In a bond or a structure the slab's atoms are marked (s) and the layer's (l), and z is from the slab's highest atom under the layer alone. Atoms count as bonded within 1.22 times the sum of their covalent radii plus 0.1 Å, and hollows of different stacking aren't told apart. Wavenumbers are with the slab held still, so by the reduced mass the stretch of a bond to one of its atoms is too low, by up to about half where that atom is much the lighter. The layer is held still too, so the stretch of a heavy atom's bond to one of its light atoms can be several times too low. The layer's copies are spectators, and whatever the equation names is added to them. Every structure has that same count, which stay whole on the slab but are arranged anew, and its energy is taken against the layer alone, as its own search arranged it, which needn't be the lowest way. What is added can squeeze the spectators into the rest of a small cell, which can cost more than on a wide face at this coverage. Only a metal atom that is added, bare or in a complex, may bond to spectators, and not if one of its ligands is their like. Any other bond to one counts as another species, and so as another step. Whether such a layer would form, or last at a process's temperature, isn't tested here.", "the_layer_alone_in_rev-vdW-DF2": {"copies_by_their_bonds": {"C to 1 Rh (×3)": 3}}, "known_errors": ["Against 9 binding energies of H, O and small molecules on Ru, Rh and Ir, derived from measurements, the mean absolute error was 0.33 eV (29% of the mean size) in rev-vdW-DF2, 0.49 (43%) in r²SCAN+rVV10, 0.33 (29%) in optB88-vdW and 0.29 (25%) in RPBE. In rev-vdW-DF2, all of them were too strong. RPBE's error is mostly that of NH₃ and two alkanes, which it binds too weakly or not at all. In rev-vdW-DF2, 7 differences between them of over 0.2 eV (0.61 on average) were 25% off, and 100% had the right sign. So rev-vdW-DF2 missed our pass mark (0.2 eV and 25%, with differences under 50% off and 85% right in sign). Trends between faces are barely tested. No measured case had a halogen, a precursor or a large ligand, or was on Mo or a compound.", "That check is of clean faces. Among spectators only two values were checked, water's binding among O on Ru and CO's barrier to burning among O on Rh (with 0.44 of a layer, against the measured 0.5), and the mean absolute error was 0.18 eV (20% of the mean size) in rev-vdW-DF2, 0.33 (37%) in r²SCAN+rVV10, 0.18 (21%) in optB88-vdW and 0.27 (30%) in RPBE. These are too few for a pass.", "A lower arrangement may exist. A fragment that is no step's reactant has seldom had such a start.", "Of 161 random states and tops on covered faces, a search twice as long from another seed found one lower by over 0.1 eV for 29 (18%), by 1.12 eV at most, and only a higher one for 25. It found one for 1 of the 2 that had none.", "In 14 random cases with no spin in the narrower cells, VASP's r²SCAN+rVV10 gave the saddles' heights over their two ends within 0.008 eV of this program's on average (1.0% of their mean size), and 0.04 eV at worst."], "search": "The learned potential PET-MAD relaxed 72 starts, and then 32 changes to the lowest. Another learned potential relaxed the lowest again. DFT relaxed 5 of the proposed structures.", "reaction": "N2H4(g) → N2H4*", "its_energy_eV": {"covered": {"rev-vdW-DF2": -1.02, "r²SCAN+rVV10": -1.21, "optB88-vdW": -1.03, "RPBE": 0.04, "range": "1.25 eV, 152% of their mean size (0.19 eV without RPBE)", "signs": "differ, but only by RPBE's"}, "clean": {"rev-vdW-DF2": -1.56, "r²SCAN+rVV10": -1.76, "optB88-vdW": -1.52, "RPBE": -0.6}}, "rise_from_the_clean_face_eV": {"rev-vdW-DF2": 0.54, "r²SCAN+rVV10": 0.55, "optB88-vdW": 0.49, "RPBE": 0.64, "range": "0.15 eV, 27% of their mean size (0.06 eV without RPBE)", "signs": "agree"}, "in_rev-vdW-DF2": {"bonded": "N to 1 Rh", "bonded_on_the_clean_face": "N to 1 Rh (×2)", "bonds_to_the_slab_Å": {"N4–Rh(s)": [2.12]}, "own_bonds_Å": {"N1–H2": 1.03, "N1–H3": 1.03, "N1–N4": 1.46, "N4–H5": 1.03, "N4–H6": 1.03}, "bader_charge_e": 0.17, "bader_charges_e": {"N1": -0.64, "H2": 0.35, "H3": 0.34, "N4": -0.65, "H5": 0.38, "H6": 0.39}, "work_function_eV": {"the_layer_alone": 4.13, "with_it": 4.07}, "wavenumbers_cm-1": "54 99 155 201 216 388 557 888 1051 1087 1170 1415 1553 1605 3239 3293 3327 3387", "to_the_nearest_spectators_Å": ["H3–H(l) 2.10", "H2–H(l) 2.27", "H6–C(l) 2.39"], "structure_Å": "N1 0.00 0.00 2.82; H2 -0.89 -0.23 2.35; H3 0.60 -0.81 2.60; N4 0.54 1.08 2.00; H5 -0.06 1.90 2.16; H6 1.47 1.31 2.38; Rh(s) 0.67 0.87 -0.10; H(l) 1.06 -2.84 2.37; H(l) -3.01 -1.04 2.49; C(l) 3.78 0.86 1.98"}, "run_times": ["a search for a fragment's layers with the learned potential PET-MAD (136 atoms): 3,012 s on 16 vCPUs (AMD EPYC).", "anneals by molecular dynamics, and relaxations with a learned potential, and not DFT (88 atoms): 107 s on one shared H100.", "relaxations with a learned potential, and not DFT, 2 runs (88 to 94 atoms): 1 to 2 s each on one shared H100.", "rev-vdW-DF2 relaxation of a slab in our DFT code, 10 runs (88 to 94 atoms): 83 to 289 s each on 16 vCPUs (AMD EPYC, Intel Xeon).", "rev-vdW-DF2 single point on a slab in our DFT code, with a search for lower electronic states, 4 runs (88 to 94 atoms): 24 to 322 s each on 16 vCPUs (AMD EPYC).", "a search for a fragment's poses with the learned potential PET-MAD (70 atoms): 148 s on 16 vCPUs (AMD EPYC).", "a search for a fragment's poses among spectators with the learned potential PET-MAD (94 atoms): 746 s on 16 vCPUs (Intel Xeon).", "r²SCAN+rVV10 single point on a slab in our DFT code, with a search for lower electronic states, 2 runs (88 to 94 atoms): 127 to 198 s each on 16 vCPUs (AMD EPYC).", "optB88-vdW single point on a slab in our DFT code, with a search for lower electronic states, 2 runs (88 to 94 atoms): 44 to 74 s each on 16 vCPUs (AMD EPYC).", "RPBE single point on a slab in our DFT code, with a search for lower electronic states, 2 runs (88 to 94 atoms): 41 to 67 s each on 16 vCPUs (AMD EPYC).", "rev-vdW-DF2 force constants of an adsorbate by finite differences in our DFT code (94 atoms): 1,108 s on 16 vCPUs (Intel Xeon)."]}